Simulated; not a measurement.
{"formula": "AuSn3As", "space_group": "C2/m", "property": "relaxed structure and formation energy", "method": {"name": "r²SCAN+rVV10", "program": "our DFT code"}, "notes": ["A learned potential took the relaxation's first steps, and DFT finished it. No distortion of lower symmetry was looked for, except any that an order of spins or orbitals brings, so the crystal may be unstable against one.", "The values with spin–orbit coupling rest on a further run, with no atom moved. All the others leave it out. In our tests on six compounds, our DFT code and VASP differed by 0.01 eV per atom on average in the coupling's effect on the formation energy.", "The hull is built from a list of measured and predicted phases of these elements, in the same method. Most of those were relaxed by a learned potential and then loosely by DFT, which in a few left the potential's cell as it was.", "In our tests the cohesive energies of 22 transition metals missed by 0.4 eV per atom on average, and a compound carries its elements' errors in proportion.", "The states at the Fermi level are averaged over about 0.1 eV.", "A label such as Sn1 counts that element's sites, in the structure's order.", "Our list of phases has no other structure of this formula, so none was compared."], "structure": {"cell": {"a": 17.735, "b": 4.035, "c": 8.647, "beta": 116.48}, "sites": [["Au", "4i", 0.135, 0, 0.3323], ["Sn", "4i", 0.0205, 0, 0.6801], ["Sn", "4i", 0.3034, 0, 0.4195], ["Sn", "4i", 0.4088, 0, 0.9005], ["As", "4i", 0.3702, 0, 0.1772]], "relaxed_in": "r²SCAN+rVV10", "before_relaxation": {"source": "a calculated one from the Alexandria database", "space_group": "C2/m", "cell": {"a": 18.07, "b": 4.067, "c": 8.788, "beta": 114.67}, "sites": [["Au", "4i", 0.1369, 0, 0.3273], ["Sn", "4i", 0.017, 0, 0.677], ["Sn", "4i", 0.3045, 0, 0.4243], ["Sn", "4i", 0.4102, 0, 0.9063], ["As", "4i", 0.3761, 0, 0.188]]}}, "values": {"formation_energy_eV_per_atom": -0.038, "energy_above_hull_meV_per_atom": 66, "cohesive_energy_eV_per_atom": 3.49, "band_gap_eV": 0.0, "states_at_fermi_level_per_eV_per_atom": 0.37, "unenhanced_sommerfeld_coefficient_mJ_per_K2_per_mol_of_atoms": 0.88, "density_g_per_cm3": 7.53, "volume_Å3_per_atom": 27.7, "magnetic_order": "none", "formation_energy_with_spin_orbit_eV_per_atom": -0.048, "band_gap_with_spin_orbit_eV": 0.0, "states_at_fermi_level_with_spin_orbit_per_eV_per_atom": 0.36, "dimensions_of_bonding": 3, "is_polar": false, "nearest_neighbours_Å": {"Sn–As": 2.69, "Au–Sn": 2.71}, "neighbours": {"Au": "6 Sn (3 at 2.71, 1 at 2.73 and 2 at 2.79 Å) [octahedron, angles 77 to 97°]", "Sn1": "2 As at 2.69 Å, 1 Au at 2.71 Å and 1 Sn at 2.86 Å", "Sn2": "3 Au (1 at 2.73 and 2 at 2.79 Å) and 1 As at 2.83 Å", "Sn3": "2 Au at 2.71 Å, 1 As at 2.77 Å and 1 Sn at 2.91 Å", "As": "4 Sn (2 at 2.69, 1 at 2.77 and 1 at 2.83 Å)"}, "lowest_mixture_of_other_formulas": [{"formula": "Sn4As3", "space_group": "R-3m", "share_of_atoms": 0.467, "formation_energy_eV_per_atom": -0.087, "structure_is_from": "the Materials Project"}, {"formula": "Au2Sn3", "space_group": "Pnma", "share_of_atoms": 0.333, "formation_energy_eV_per_atom": -0.125, "structure_is_from": "our own calculations"}, {"formula": "AuSn2", "space_group": "Pbca", "share_of_atoms": 0.2, "formation_energy_eV_per_atom": -0.107, "structure_is_from": "the Materials Project"}], "energy_above_that_mixture_meV_per_atom": 66}, "notes_on_the_results": {"notes": ["The formation energy is relative to fcc Au, grey Sn and grey As.", "No moments survive from a start with parallel spins."], "on_the_method": {"known_error": "On compounds with a large volume per atom in our tests, it missed measured formation enthalpies by 0.06 eV per atom and volumes by 1.7% on average. Its competing phases and elements may have used any of our builds. Put on one zero, their energies agreed within 0.13 meV per atom in nine of ten, but about one magnetic run in fifty ended in another state."}}, "run_times": {"relaxation_and_ground_state": ["The learned potential PET-MAD, first guess at the structure, which DFT may not use (10 atoms): 11 s on 4 vCPUs (Intel Xeon).", "Our DFT code, r²SCAN+rVV10 single point, 2 runs (10 atoms): 14 s (36 k-points, spin-polarised) and 16 s (135 k-points, light settings) on 4 vCPUs (AMD EPYC).", "Our DFT code, r²SCAN+rVV10 single point, 2 runs (10 atoms): 9 s (135 k-points, spin-polarised, light settings) and 13 s (384 k-points) on 16 vCPUs (AMD EPYC).", "Our DFT code, r²SCAN+rVV10 relaxation, 2 runs (10 atoms): 23 s (135 k-points, 8 steps) and 32 s (384 k-points, 7 steps) on 16 vCPUs (AMD EPYC).", "Our DFT code, r²SCAN+rVV10 single point with band energies (10 atoms, 200 k-points, bands at 239 k-points): 16 s on 16 vCPUs (AMD EPYC).", "Our DFT code, r²SCAN+rVV10 single point with density of states (10 atoms, 80 k-points, 640-point k-mesh for the density of states): 17 s on 16 vCPUs (AMD EPYC).", "Our DFT code, r²SCAN+rVV10+SOC single point with density of states (10 atoms, 80 k-points, 640-point k-mesh for the density of states): 49 s on 16 vCPUs (AMD EPYC).", "Together these used 45 vCPU-minutes."]}}